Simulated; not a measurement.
{"formula": "Zn2Ga8Al3", "space_group": "Cmmm", "property": "relaxed structure and formation energy", "method": {"name": "r²SCAN", "program": "dft", "known_error": "On alloys and other crystals with few anions or none in our tests, it missed measured formation enthalpies by 0.05 eV per atom and volumes by 1.5% on average. Its competing phases and elements may have used any of our builds. Put on one zero, their energies agreed within 0.13 meV per atom in nine of ten, but about one magnetic run in fifty ended in another state."}, "notes": ["The hull is built from a list of measured and predicted phases of these elements, in the same method. Most of those were relaxed by a learned potential and then loosely by DFT, which in a few left the potential's cell as it was.", "The states at the Fermi level are averaged over about 0.1 eV.", "A label such as Ga1 counts that element's sites, in the structure's order.", "The formation energy is relative to hcp Zn, α-Ga and fcc Al.", "Our list of phases has no other structure of this formula, so none was compared."], "structure": {"cell": {"a": 8.333, "b": 13.962, "c": 4.034}, "sites": [["Zn", "4i", 0, 0.2639, 0], ["Ga", "4j", 0, 0.1435, 0.5], ["Ga", "4j", 0, 0.391, 0.5], ["Ga", "8p", 0.2444, 0.1364, 0], ["Al", "2a", 0, 0, 0], ["Al", "4h", 0.2351, 0, 0.5]], "relaxed_in": "r²SCAN", "before_relaxation": {"source": "a calculated one from the Alexandria database", "space_group": "C2/m", "cell": {"a": 12.381, "b": 8.256, "c": 4.838, "beta": 104.64}, "sites": [["Zn", "4i", 0.3159, 0, 0.1929], ["Ga", "4i", 0.1821, 0, 0.5679], ["Ga", "4i", 0.4368, 0, 0.7264], ["Ga", "8j", 0.1522, 0.2305, 0.0799], ["Al", "2a", 0, 0, 0], ["Al", "4h", 0, 0.2077, 0.5]]}}, "values": {"formation_energy_eV_per_atom": 0.086, "energy_above_hull_meV_per_atom": 86, "cohesive_energy_eV_per_atom": 2.72, "band_gap_eV": 0.0, "states_at_fermi_level_per_eV_per_atom": 0.3, "unenhanced_sommerfeld_coefficient_mJ_per_K2_per_mol_of_atoms": 0.72, "density_g_per_cm3": 5.45, "volume_Å3_per_atom": 18.05, "magnetic_order": "none", "dimensions_of_bonding": 3, "is_polar": false, "nearest_neighbours_Å": {"Zn–Ga": 2.54, "Ga–Al": 2.68}, "neighbours": {"Zn": "8 Ga at 2.54 to 2.70 Å [cube]", "Ga1": "2 Zn at 2.63 Å, 4 Al (2 at 2.80 and 2 at 2.84 Å) and 4 Ga at 2.87 Å", "Ga2": "2 Al at 2.68 Å, 2 Zn at 2.69 Å and 5 Ga (4 at 2.96 and 1 at 3.04 Å)", "Ga3": "2 Zn at 2.54 and 2.70 Å, 3 Al (2 at 2.78 and 1 at 2.79 Å) and 5 Ga (2 at 2.87, 2 at 2.96 and 1 at 3.17 Å)", "Al1": "8 Ga (4 at 2.79 and 4 at 2.84 Å) and 4 Al at 2.81 Å [cuboctahedron]", "Al2": "8 Ga (2 at 2.68, 4 at 2.78 and 2 at 2.80 Å) and 2 Al at 2.81 Å"}, "shortest_distances_of_other_pairs_Å": {"Zn–Al": 3.68}, "lowest_mixture_of_other_formulas": [{"formula": "Ga", "share_of_atoms": 0.615}, {"formula": "Al", "share_of_atoms": 0.231}, {"formula": "Zn", "share_of_atoms": 0.154}], "energy_above_that_mixture_meV_per_atom": 86}, "notes_on_the_results": {"notes": ["DFT reaches this structure both by itself and after a learned potential has taken the relaxation's first steps. No distortion of lower symmetry was looked for, except any that an order of spins or orbitals brings, so the crystal may be unstable against one.", "The crystal's relaxation began in space group C2/m with 13 atoms in the primitive cell, and ended within 0.03 Å of the higher symmetry of space group Cmmm.", "No moments survive from a start with parallel spins."]}, "run_times": {"relaxation_and_ground_state": ["The learned potential PET-MAD, first guess at the structure, which DFT may not use (13 atoms): 13 s on 4 vCPUs (AMD EPYC).", "r²SCAN single point, 4 runs (13 atoms): from 17 s (36 k-points, spin-polarised) to 23 s (144 k-points, light settings) on 4 vCPUs (Intel Xeon), summing to 78 s.", "r²SCAN single point, 3 runs (13 atoms): from 9 s to 14 s (both of those: 144 k-points, spin-polarised, light settings) on 16 vCPUs (Intel Xeon), summing to 37 s.", "r²SCAN relaxation, 8 runs (13 atoms): from 8 s (64 k-points, 5 steps) to 67 s (168 k-points, 28 steps) on 16 vCPUs (Intel Xeon), summing to 4.0 min.", "r²SCAN single point with band energies (13 atoms, 180 k-points, bands at 268 k-points): 21 s on 16 vCPUs (Intel Xeon).", "Together these used 85 vCPU-minutes."]}}